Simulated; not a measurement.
{"formula": "Zr2Pt9Bi", "space_group": "P4/mmm", "property": "plasma frequency and Fermi velocity", "method": {"name": "r²SCAN", "program": "The DFT code and BoltzTraP2 26.3.1", "known_error": "In our tests on 28 metals, its plasma frequencies missed the measured ones by 13% in the median and were mostly too high, most of all in the magnets Fe and FeSn, at 1.7 and 2.6 times the measured."}, "notes": ["BoltzTraP2 interpolated the bands from 270 irreducible k-points. The sums over the Fermi surface are at 300 K, without spin–orbit coupling. The plasma frequency is Drude's, unscreened. All electrons are taken to have one mean free path λ, which isn't calculated. Correlations that make electrons heavier are left out."], "structure": {"cell": {"a": 4.052, "c": 12.256}, "sites": [["Zr", "2g", 0, 0, 0.3369], ["Pt", "1c", 0.5, 0.5, 0], ["Pt", "2e", 0, 0.5, 0.5], ["Pt", "2h", 0.5, 0.5, 0.3373], ["Pt", "4i", 0, 0.5, 0.1788], ["Bi", "1a", 0, 0, 0]], "relaxed_in": "r²SCAN", "starting_structure": "a calculated one from the Alexandria database"}, "values": {"plasma_frequency_eV": 2.25, "rms_fermi_velocity_1e5_m_per_s": 3.26, "resistivity_times_mean_free_path_1e-16_ohm_m2": 34.2, "lowest_plasma_frequency_eV": 1.57, "highest_plasma_frequency_eV": 2.52, "resistivity_times_mean_free_path_along_best_axis_1e-16_ohm_m2": 27.0, "resistivity_times_mean_free_path_along_worst_axis_1e-16_ohm_m2": 72.6}, "ground_state": {"method": "r²SCAN", "program": "dft", "energy_above_hull_meV_per_atom": 70, "magnetic_order": "none"}, "notes_on_the_results": {"notes": ["The plasma frequency is 2.52 eV in the ab plane and 1.57 along c, with a root mean square of 2.25. On their own k-mesh, these sums have 0.31 states per eV and atom at the Fermi level.", "The resistivity times λ is 27.0 × 10⁻¹⁶ Ω m² in the ab plane and 72.6 along c, with a harmonic mean of 34.2."]}, "run_times": {"this_property": ["r²SCAN single point with band energies (12 atoms, 256 k-points, bands at 50 k-points): 41 s on 4 vCPUs (Intel Xeon).", "r²SCAN single point with band energies, 4 runs (12 atoms, 256 k-points): from 8 s (bands at 112 k-points) to 28 s (bands at 320 k-points) on 16 vCPUs, summing to 70 s.", "BoltzTraP2, band interpolation and Boltzmann transport, 3 runs (12 atoms, 7 bands): from 4 s (112 irreducible k-points) to 5 s (270 irreducible k-points) on 4 vCPUs (AMD EPYC), summing to 14 s.", "Together these used 22 vCPU-minutes."]}}